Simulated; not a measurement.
{"formula": "Li2ZnSnSe4", "space_group": "Pc", "property": "point defect", "of": {"defect": "Al on Zn's site"}, "method": {"name": "HSE06 supercell at one k-point, with the atoms held where r²SCAN left them after a search in PBEsol, and corrected for its size", "program": "VASP 6.6.1, with our DFT code for the band gap and the permittivities, and pydefect 0.10.1 for the correction"}, "notes": ["Charges from +1 to −3 were calculated, in a supercell of 48 atoms whose images lie 9.8 Å apart. There, at one mean-value k-point, away from Γ, VASP relaxed 22 defect structures with PBEsol, and then, with r²SCAN, the best at each charge that the defect held. A relaxation stops, often at its first step in the second functional, once it is predicted to gain under 4 meV more in the first or 8 meV in the second, and that gain is counted. One that runs out of steps may have up to 50 meV left. The size correction (after Kumagai and Oba) uses a static permittivity of 7.5 to 8.3 by axis.", "Only the nearest neighbours are listed, so longer bonds may be left out.", "The remaining notes are on the crystal's structure and ground state.", "The gap in r²SCAN is typically 20 to 30% too narrow, by our tests."], "caution": "Some of these results are doubtful; see the notes after them.", "structure": {"cell": {"a": 6.732, "b": 7.068, "c": 10.738, "beta": 128.78}, "sites": [["Li", "2a", 0, 0.1598, 0], ["Li", "2a", 0.2534, 0.335, 0.755], ["Zn", "2a", 0.7475, 0.3249, 0.2509], ["Sn", "2a", 0.4995, 0.1729, 0.5028], ["Se", "2a", 0.1166, 0.1822, 0.4982], ["Se", "2a", 0.382, 0.3277, 0.2515], ["Se", "2a", 0.6275, 0.1673, 0.0086], ["Se", "2a", 0.8689, 0.3455, 0.7507]], "relaxed_in": "r²SCAN", "starting_structure": "a measured one from the Crystallography Open Database"}, "values": {"host_band_gap_eV": 2.57, "stable_charges": null, "transition_levels": [{"charges": "+1/-1", "above_valence_band_eV": null, "below_conduction_band_eV": null}]}, "ground_state": {"method": "r²SCAN", "program": "our DFT code", "energy_above_hull_meV_per_atom": 0, "magnetic_order": "none"}, "notes_on_the_results": {"notes": ["VASP then ran HSE06 on six of the defect's structures and on the perfect cell, with the atoms held. Those are the states that were stable in r²SCAN or might become so, and the hybrid hasn't tested any other charge. The valence-band top is the perfect cell's highest level, moved by r²SCAN's step from its k-point to the true top, and the gap of 2.6 eV is HSE06's by our DFT code. These values leave out spin–orbit coupling, which narrows the ground state's gap by 0.10 eV.", "As the Fermi level rises through the gap, the defect's charge seems to go from +1 to −1. (+1/−1) isn't settled: at a charge of 0, the study in r²SCAN, with self-interaction taken out, traps its electron, and the hybrid binds it less than that study does, and by under 0.6 eV if at all, on a structure from that study. Whatever that state's energy, the charges +1 and −1 cross 2.17 eV above the valence-band top and 0.40 eV below the conduction-band bottom, so the donor level is at least that deep. The charge of −1 may not be stable at all, since the state at a charge of 0 may lie lower.", "Counting from the valence-band top, the study from r²SCAN's energies, in the same gap, has (+1/0) at 1.87 eV; (0/−1) unsettled at 2.26 eV. That study's energy at a charge of 0 isn't plain r²SCAN's, whose self-interaction tends to spread a carrier. The trapped electron's energy is taken from its orbital, as calculated in the same structure without that carrier. Not all of that study's levels are settled.", "At a charge of +1, it has 4 Se at 2.42 Å, where Zn had 4 Se at 2.46 Å. At a charge of −1, it has 4 Se at 2.35 to 2.44 Å, where Zn had 4 Se at 2.46 Å, and one Se atom has moved 1.0 Å towards the defect's site.", "With self-interaction taken out, the study in r²SCAN traps an electron 0.70 eV from the conduction-band bottom, at a charge of 0. Methods can differ by half an eV or more on such a carrier, even on one structure.", "At a charge of −3 at least one starting structure didn't settle, or rearranged the whole cell, and is left out. At a charge of −1 the extra electrons spread widely from each of the search's usual starting structures that settled in PBEsol, whose conduction band lies too low. So four distorted starting structures were relaxed again at a k-point where that band lies 0.22 eV higher. The lowest structure that kept those electrons localised was relaxed in r²SCAN at the usual k-point, and kept them there too.", "These further numbers aren't settled. A state at a charge of 0 isn't counted, since a carrier is bound less than in r²SCAN with its self-interaction taken out. If it is counted, then by HSE06's own states, at +1, 0, −1, −2 and −3, the metastable (+1/0) lies 0.29 eV below the conduction-band bottom.", "HSE06 often makes so wide a gap too narrow, by a few tenths of an eV or, in the widest, by over 2 eV, so levels may lie further from one edge or both than is given, and one just inside the true gap may be missed."], "on_the_method": {"known_error": "Twenty donors' levels were 0.13 eV from measured ones on average, but the eight deeper than 0.1 eV were 0.3 off and the worst 1.2."}}, "run_times": {"this_property": ["Our DFT code, r²SCAN single point (16 atoms, 36 k-points): 26 s on 4 vCPUs (Intel Xeon).", "Our DFT code, HSE06 single point with band energies (16 atoms, 36 k-points, bands at 3 k-points): 4.6 min on 16 vCPUs (Intel Xeon).", "Our DFT code, r²SCAN single point with band energies (16 atoms, 54 k-points, bands at 4 k-points): 28 s on 4 vCPUs (Intel Xeon).", "Our DFT code, r²SCAN DFPT Γ-point phonons, permittivity and Born charges with their ground state (16 atoms, 36 k-points, further k-points of its own for the field's response): 2.0 min on 16 vCPUs (AMD EPYC).", "pydefect, finite-size charge corrections, 32 runs: 2 to 4 s each on 4 vCPUs, summing to 73 s.", "Its runs, timed or not, include those on the perfect crystal, and the semilocal search for the defect's structures."]}}